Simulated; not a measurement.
{"formula": "Cs3HgCl5", "space_group": "I4/mcm", "property": "orbital make-up of the electronic states", "method": {"name": "r²SCAN+rVV10, with Löwdin's projections of the states", "program": "our DFT code", "known_error": "In our tests on 61 crystals, our DFT code and VASP agreed within 0.05 eV on a centre and 1 point on a share nine times in ten, but another choice of orbitals often changes a share by 10 to 60% of itself, and typically moves a centre by 0.1 eV, or by 0.3 for an early metal's d and 0.7 for a metal's p."}, "notes": ["Our DFT code projects the states on free atoms' orbitals, made orthogonal by Löwdin's method, and our own script averages over energy, so counts and shares are approximate.", "A shell's centre is the mean energy of the middle 80% of its filled states, over all its element's atoms, and its marks are the means around their 10% and 90% points. Its count includes its share of the bonds, so a formally empty shell has one too.", "Energies are from the valence-band top, and states are counted down to −17 eV. A shell may have gaps between its marks, so its centre is a mean and needn't be a level. Weight in a distant band can pull a mark far out, and the centre too.", "The shares of the highest filled and the lowest empty state are means over any states that are degenerate with them. Those within 0.3 eV can differ, since a flatter band nearby can outweigh that state.", "The empty d shell of Cs isn't projected on, so the other atoms' shares take in part of that weight.", "These states are calculated without spin–orbit coupling, which would split Cs 5p and Hg 5d.", "The remaining notes are on the crystal's structure and ground state.", "The gap of a halide in r²SCAN+rVV10 is typically 25 to 35% too narrow, by our tests."], "caution": "Some of these results are doubtful; see the notes after them.", "structure": {"cell": {"a": 9.033, "c": 15.205}, "sites": [["Cs", "4a", 0, 0, 0.25], ["Cs", "8h", 0.1543, 0.6543, 0], ["Hg", "4b", 0, 0.5, 0.25], ["Cl", "4c", 0, 0, 0], ["Cl", "16l", 0.1555, 0.6555, 0.3493]], "relaxed_in": "r²SCAN+rVV10", "starting_structure": "a calculated one from the Alexandria database"}, "values": {"filled_shells": {"Cs 5p": {"electrons_per_atom": 6.0, "centre_eV": -6.41, "lower_mark_eV": -6.7, "upper_mark_eV": -6.0}, "Hg 5d": {"electrons_per_atom": 10.0, "centre_eV": -5.58, "lower_mark_eV": -5.9, "upper_mark_eV": -3.5}, "Cl 3p": {"electrons_per_atom": 5.7, "centre_eV": -1.31, "lower_mark_eV": -3.4, "upper_mark_eV": -0.2}}, "shares_within_0.3_eV_of_the_valence_band_top_percent": {"Cl 3p": 96, "the rest": 4}, "shares_within_0.3_eV_of_the_conduction_band_bottom_percent": {"Cl 3p": 31, "the rest": 69}, "shares_of_the_highest_filled_state_percent": {"Cl 3p": 95, "the rest": 4}, "shares_of_the_lowest_empty_state_percent": {"Cl 3p": 27, "the rest": 73}}, "ground_state": {"method": "r²SCAN+rVV10", "program": "our DFT code", "energy_above_hull_meV_per_atom": 9, "magnetic_order": "none"}, "notes_on_the_results": {"notes": ["The highest energy at which Cs 5p holds most of the states is −6.12 eV, and the next band begins 0.35 eV above that.", "The rest of the states lies in shells that aren't named, such as most elements' outer s, or in no orbital, as between the atoms. At the conduction-band bottom it is so large that the named shells are a poor description. Most metals' empty p shells aren't projected on, so their neighbours' counts and shares take in part of that weight."]}, "run_times": {"this_property": ["Our DFT code, r²SCAN+rVV10 single point with density of states (18 atoms, 4×4×4 k-mesh, 8×8×8 k-mesh for the density of states): 41 s on 16 vCPUs (Intel Xeon)."]}}